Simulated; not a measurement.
{"formula": "InNbO4", "space_group": "P2/c", "property": "relaxed structure and ground state", "method": {"name": "PBEsol", "program": "dft", "in_general": "The crystal is relaxed with density functional theory in a plane-wave PAW code, using PBEsol, a GGA functional, with spin. DFT starts from a learned potential's guess (PET-MAD or PET-OMat) where that lies near the starting structure, and from the starting structure too where the guess goes far. A few collinear magnetic orders are tried wherever a moment survives, and the relaxation keeps the starting symmetry unless such an order lowers it. All this is at 0 K, for perfectly ordered crystals, without zero-point energy, spin–orbit coupling, a Hubbard U or long-range dispersion forces."}, "values": {"volume_Å3_per_atom": 12.05, "density_g_per_cm3": 6.24, "formation_energy_eV_per_atom": -2.303, "band_gap_eV": 3.23, "least_direct_gap_eV": 3.4, "magnetic_order": "none"}, "structure": {"cell": {"a": 4.85, "b": 5.796, "c": 5.143, "beta": 91}, "sites": [["In", "2e", 0, 0.1806, 0.25], ["Nb", "2f", 0.5, 0.6766, 0.25], ["O", "4g", 0.2404, 0.1193, 0.5991], ["O", "4g", 0.2856, 0.3981, 0.0624]], "relaxed_in": "PBEsol", "starting_structure": "a measured one from the Crystallography Open Database", "before_relaxation": {"space_group": "P2/c", "cell": {"a": 4.835, "b": 5.771, "c": 5.144, "beta": 91.13}, "sites": [["In", "2e", 0, 0.1825, 0.25], ["Nb", "2f", 0.5, 0.6779, 0.25], ["O", "4g", 0.24, 0.118, 0.599], ["O", "4g", 0.283, 0.398, 0.062]]}}, "measured": ["Measured at an unlisted temperature: a = 4.835 Å, b = 5.771 Å, c = 5.144 Å and β = 91.13° (Brixner and Chen, Materials Research Bulletin 15, 607, 1980; COD 1524100). The relaxed volume is 0.7% larger. In the measured cell, the relaxed fractional coordinates put every atom within 0.02 Å of its measured place."], "notes_on_the_results": {"notes": ["Relaxed InNbO₄: space group P2/c, 12 atoms in the primitive cell, 12.05 Å³ per atom, 6.24 g/cm³", "Neighbours: In has 6 O (2 at 2.12, 2 at 2.15 and 2 at 2.24 Å) [InO₆ octahedron, angles 78 to 107°]. Nb has 6 O (2 at 1.88, 2 at 1.98 and 2 at 2.14 Å) [NbO₆ octahedron, uneven bonds, angles 74 to 102°]. O1 has 1 Nb at 1.88 Å and 2 In at 2.15 and 2.24 Å. O2 has 2 Nb at 1.98 and 2.14 Å and 1 In at 2.12 Å. The shortest Nb–Nb distance is 3.29 Å, In–In 3.32 Å and In–Nb 3.60 Å.", "Formation energy: −2.303 eV per atom, from tetragonal In (space group I4/mmm), bcc Nb (space group Im-3m) and O₂ molecules.", "Magnetism: no moments survive from a start with parallel spins.", "Band gap (PBEsol): 3.23 eV, indirect, from a point near k = (0.32, 0, −0.26) to a point near k = (0.17, 0, 0.49). The least direct gap is 3.40 eV, at the zone-boundary point k = (0, 0.5, 0). Here k is in the reciprocal axes of the conventional cell."]}, "run_times": {"this_calculation": ["PBEsol single point, 2 runs (12 atoms): 5 s (72 k-points, spin-polarised) and 9 s (256 k-points) on 4 vCPUs (AMD EPYC).", "PBEsol relaxation (12 atoms, 72 k-points, 6 steps): 7 s on 4 vCPUs (AMD EPYC).", "PBEsol single point with band energies, 3 runs (12 atoms, 72 k-points): from 6 s (bands at 60 k-points) to 9 s (bands at 149 k-points) on 4 vCPUs (AMD EPYC), summing to 21 s.", "Together these used 2.8 vCPU-minutes."]}}